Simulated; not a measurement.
{"fragment": "SiH3SiH2", "formula": "Si2H5", "covered_by": "Cl*, 14 in the cell, or 9.2 a nm²", "face": "TaSi₂(10-12)", "about": "Part of a network of reactions for the thermal atomic layer deposition of TaSi2 on itself. The slab was cut from the crystal at rev-vdW-DF2's lattice (a = 4.800, c = 6.586 Å), and is 7.6 Å thick, with its lowest 52% of atoms held and Si outermost. In rev-vdW-DF2 it had the lowest surface energy of 24 endings of 6 low-index faces that aren't polar, each in its smallest cell, at chemical potentials midway between those of the film's equilibria with its two neighbouring solids. In rev-vdW-DF2's tests of this slab with Cl, CO and an adatom, a finer k-mesh than the energies' moved an energy of adsorption by up to 0.009 eV (0.6%), a wider cell (where the site was the same) by 0.01 eV (0.7%), and more held layers by 0.06 eV (3.8%), where the percentages are of those energies' mean size.", "method": "Plane-wave PAW DFT in our DFT code. rev-vdW-DF2 made the structures and vibrations, from starts that learned potentials proposed, and r²SCAN+rVV10, optB88-vdW and RPBE are single points on those structures. optB88-vdW is close kin to rev-vdW-DF2, so their agreement shows little. RPBE has no dispersion, so it binds large fragments too weakly, to the slab and to each other. A star marks what is adsorbed. Energies are electronic, with no zero-point energy unless they say so. PET-MAD ran with D3 dispersion. The slab is Ta27Si60, with its lowest 45 atoms held, in a cell of 1.53 nm² by 27.5 Å, with a dipole correction. Its k-mesh is 2×2 shifted for structures and 3×3 shifted for energies, which are extrapolated from a Gaussian smearing of 0.2 eV. Each energy had a search for lower electronic states. rev-vdW-DF2's also tested for a magnet, and the other methods have spin only where it found one. In a bond or a structure the slab's atoms are marked (s) and the layer's (l), and z is from the slab's highest atom under the layer alone. Atoms count as bonded within 1.22 times the sum of their covalent radii plus 0.1 Å, and hollows of different stacking aren't told apart. Wavenumbers are with the slab held still, so by the reduced mass the stretch of a bond to one of its atoms is too low, by up to about half where that atom is much the lighter. The layer is held still too, so the stretch of a heavy atom's bond to one of its light atoms can be several times too low. The layer's copies are spectators, and whatever the equation names is added to them. Every structure has that same count, which stay whole on the slab but are arranged anew, and its energy is taken against the layer alone, as its own search arranged it, which needn't be the lowest way. What is added can squeeze the spectators into the rest of a small cell, which can cost more than on a wide face at this coverage. Only a metal atom that is added, bare or in a complex, may bond to spectators, and not if one of its ligands is their like. Any other bond to one counts as another species, and so as another step. Whether such a layer would form, or last at a process's temperature, isn't tested here.", "the_layer_alone_in_rev-vdW-DF2": {"copies_by_their_bonds": {"Cl to 1 Si and 1 Ta": 8, "Cl to 1 Si": 6}, "it_rebuilds_the_face": "It moves atoms of the slab by up to about 1.4 Å."}, "known_errors": ["Against 9 binding energies of H, O and small molecules on Ru, Rh and Ir, derived from measurements, the mean absolute error was 0.33 eV (29% of the mean size) in rev-vdW-DF2, 0.49 (43%) in r²SCAN+rVV10, 0.33 (29%) in optB88-vdW and 0.29 (25%) in RPBE. In rev-vdW-DF2, all of them were too strong. RPBE's error is mostly that of NH₃ and two alkanes, which it binds too weakly or not at all. In rev-vdW-DF2, 7 differences between them of over 0.2 eV (0.61 on average) were 25% off, and 100% had the right sign. So rev-vdW-DF2 missed our pass mark (0.2 eV and 25%, with differences under 50% off and 85% right in sign). Trends between faces are barely tested. No measured case had a halogen, a precursor or a large ligand, or was on Mo or a compound.", "That check is of clean faces. Among spectators only two values were checked, water's binding among O on Ru and CO's barrier to burning among O on Rh (with 0.44 of a layer, against the measured 0.5), and the mean absolute error was 0.18 eV (20% of the mean size) in rev-vdW-DF2, 0.33 (37%) in r²SCAN+rVV10, 0.18 (21%) in optB88-vdW and 0.27 (30%) in RPBE. These are too few for a pass.", "A lower arrangement may exist. A fragment that is no step's reactant has seldom had such a start.", "Of 161 random states and tops on covered faces, a search twice as long from another seed found one lower by over 0.1 eV for 29 (18%), by 1.12 eV at most, and only a higher one for 25. It found one for 1 of the 2 that had none.", "In 14 random cases with no spin in the narrower cells, VASP's r²SCAN+rVV10 gave the saddles' heights over their two ends within 0.008 eV of this program's on average (1.0% of their mean size), and 0.04 eV at worst."], "search": "The learned potential PET-MAD relaxed 56 starts, and then 48 changes to the lowest. One more had DFT's state on the clean face, held while the spectators settled. Some were set aside, as one of the slab's atoms left its site (11 starts); a spectator rose out of contact with the slab (10 starts); it bonded to a spectator (8 starts); it broke up (1 start). Another learned potential relaxed the lowest again. DFT relaxed 5 of the proposed structures.", "reaction": "2 SiH4(g) → SiH3SiH2* + 1.5 H2(g)", "its_energy_eV": {"covered": {"r²SCAN+rVV10": 0.63, "optB88-vdW": 0.59, "RPBE": 1.62, "signs": "agree"}, "clean": {"rev-vdW-DF2": -1.4, "r²SCAN+rVV10": -1.56, "optB88-vdW": -1.0, "RPBE": -0.46}}, "rise_from_the_clean_face_eV": {"r²SCAN+rVV10": 2.19, "optB88-vdW": 1.59, "RPBE": 2.08, "signs": "agree"}, "in_rev-vdW-DF2": {"bonded": "Si to 1 Si", "bonded_on_the_clean_face": "Si to 2 Si and 1 Ta; H to 1 Ta (×3); Si to 2 Si and 2 Ta", "bonds_to_the_slab_Å": {"Si1–Si(s)": [2.37]}, "own_bonds_Å": {"Si1–H2": 1.5, "Si1–H3": 1.49, "Si1–Si4": 2.35, "Si4–H5": 1.49, "Si4–H6": 1.49, "Si4–H7": 1.49}, "bader_charge_e": 0.34, "bader_charges_e": {"Si1": 1.42, "H2": -0.62, "H3": -0.62, "Si4": 2.07, "H5": -0.64, "H6": -0.63, "H7": -0.64}, "work_function_eV": {"the_layer_alone": 5.46, "with_it": 5.1}, "wavenumbers_cm-1": "46 55 70 120 158 265 343 425 499 507 667 690 841 883 913 918 2126 2148 2158 2172 2185", "to_the_nearest_spectators_Å": ["Si1–Cl(l) 3.42", "Si4–Cl(l) 3.49", "Si1–Cl(l) 3.66"], "structure_Å": "Si1 0.00 0.00 2.43; H2 -1.48 -0.25 2.47; H3 0.72 -1.29 2.64; Si4 0.59 1.57 4.08; H5 -0.23 1.24 5.28; H6 0.29 2.96 3.64; H7 2.03 1.44 4.42; Si(s) 0.41 0.77 0.23; Cl(l) -0.46 2.85 0.59; Cl(l) 2.90 2.16 1.53; Cl(l) -1.92 -1.85 -0.08"}, "doubts": ["Some of these results are doubtful; see the notes after them."], "notes_on_the_results": {"doubts": ["SiH3SiH2*, with the layer, moves an atom of the slab by about 1.69 Å, so it doesn't simply lie on the face as that was cut.", "The layer itself may not last. In rev-vdW-DF2 a structure of it in which one of the slab's atoms left its site lay 0.32 eV lower, and was set aside."]}, "run_times": ["a search for a fragment's layers with the learned potential PET-MAD (108 atoms): 3,490 s on 16 vCPUs (AMD EPYC).", "anneals by molecular dynamics, and relaxations with a learned potential, and not DFT (101 atoms): 125 s on one shared H100.", "relaxations with a learned potential, and not DFT, 2 runs (101 to 108 atoms): 1 to 2 s each on one shared H100.", "rev-vdW-DF2 relaxation of a slab in our DFT code, 10 runs (101 to 108 atoms): 120 to 627 s each on 16 vCPUs (AMD EPYC, Intel Xeon).", "rev-vdW-DF2 single point on a slab in our DFT code, with a search for lower electronic states, 4 runs (101 to 108 atoms): 53 to 532 s each on 16 vCPUs (AMD EPYC).", "a search for a fragment's poses with the learned potential PET-MAD (94 atoms): 172 s on 16 vCPUs (AMD EPYC).", "a search for a fragment's poses among spectators with the learned potential PET-MAD (108 atoms): 534 s on 16 vCPUs (AMD EPYC).", "a search for spectators' places around a held fragment with the learned potential PET-MAD (108 atoms): 504 s on 16 vCPUs (Intel Xeon).", "r²SCAN+rVV10 single point on a slab in our DFT code, with a search for lower electronic states, 2 runs (101 to 108 atoms): 284 to 300 s each on 16 vCPUs (AMD EPYC).", "optB88-vdW single point on a slab in our DFT code, with a search for lower electronic states, 2 runs (101 to 108 atoms): 111 to 117 s each on 16 vCPUs (AMD EPYC).", "RPBE single point on a slab in our DFT code, with a search for lower electronic states, 2 runs (101 to 108 atoms): 97 to 100 s each on 16 vCPUs (AMD EPYC).", "rev-vdW-DF2 force constants of an adsorbate by finite differences in our DFT code, 2 runs (108 atoms): 478 to 752 s each on 16 vCPUs (AMD EPYC)."]}